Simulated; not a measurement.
{"property": "core-level binding energies and their shifts (XPS)", "surface": "bare MgO(100)", "species": "W(CO)6 (hexacarbonyltungsten), adsorbed whole. 1 of its C is bonded to 1 O of the surface; 3 of its O are each bonded to 1 Mg of the surface; its W is bonded to 1 Mg of the surface.", "structure_from": "r²SCAN+rVV10 in our DFT code relaxed it, after a search with a learned potential. It's the lowest structure found in which the adsorbate stays whole, and its reactions, which may lead lower, weren't searched for. In that functional it lies at -0.62 eV from the clean slab and the free adsorbate.", "series": ["Core levels after adsorption of compounds of W on bare MgO(100), changing the ligands", "Core levels after adsorption of W(CO)6 on bare oxides, changing the oxide"], "slab": "The slab was cut from the bulk crystal, with 3 planes, of which the lowest is held. Its back is bare and relaxed. Here its cell has 48 Mg, 54 O, W and 6 C in all, on 1.41 nm², which makes 0.71 of the added species per nm².", "definition": "A binding energy is the energy that takes one electron out of that atom's core shell, with the other electrons relaxed and the nuclei held, as in the main line of an X-ray photoelectron spectrum (XPS). It counts from the clean face's vacuum level, with the substrate's own lines held where they are on the clean face, as spectra are aligned in practice. A measured spectrum counts from the sample's Fermi level, and so lies several eV lower, so it's the distances between the lines here, the substrate's included, that compare with one. A shift is this line less the other, so that a positive one is a higher binding energy. Its initial-state part is the change in the depth of the shell's Kohn–Sham level without a hole, and its final-state part is the rest, which is negative where the hole is better screened. Satellites, multiplets and vibrations are left out.", "method": "Plane-wave PAW DFT in VASP 6.6.1, in r²SCAN, HSE06 and PBEsol, all on that one structure, with a cutoff of 450 eV, real-space projectors, Gaussian smearing of 0.05 eV, the Γ point, and the Coulomb kernel cut off across the vacuum. The PAW files are Mg_GW, O, W_sv_GW and C. Each energy is the difference of two self-consistent total energies, with and without the hole (ΔSCF). The hole is spherical and has no spin, and the rest of the core is frozen. The runs have no spin. The electron leaves the slab. Our own classical correction turns the thin slab, with a hole in every cell, into a thick solid with one hole. It treats the hole as a charge in a layered dielectric (after Komsa and Pasquarello, Phys. Rev. Lett. 110, 095505, 2013), whose permittivity is the slab's own answer to a field in r²SCAN. With a hole the bands' fillings are held, with few or no empty bands, so VASP's warnings of too few bands and of their order are expected. The energy is minimised until a step gains under 3 meV, or for at most 16 steps (twice, if those still gain over 30), in PBEsol from the ground state's orbitals, and then in each other functional from the last one's. That aims at the state which grows out of the ground state, though where the hole pulls an empty level down, electrons can drift into it. Charges are Bader's, from critic2, and count the hole's own. They're only a rough guide to a shift, since a hole makes its atom's basin swell, and the border between two atoms of one element moves easily. So a species' gain of Bader electrons overstates what the hole draws from the slab, most of all where its atom is bonded to the surface. A bond here is a distance within about 0.4 Å of the sum of two covalent radii.", "scale": "The calculation gives only differences, so each functional is made to match one measured line of each element, which no shift depends on: W 4f7/2 at 31.4 eV from the Fermi level in tungsten (as given by the X-Ray Data Booklet), with HSE06 made to match r²SCAN on a smaller cell of it; O 1s at 539.9 eV in H2O gas (as given by Ozaki et al., 2016); C 1s at 290.84 eV in CH4 gas (as given by Wang and Chong, 2025); Mg 2p3/2 at 49.5 eV from the Fermi level in magnesium (as given by the X-Ray Data Booklet), with HSE06 made to match r²SCAN on MgCp2 gas instead. ", "known_errors": "Our lab check was on OH, water and small molecules on oxides, half of them on TiO₂. r²SCAN missed 14 measured shifts between two lines of one element in one sample by 0.30 eV on average, or 11% of their mean size (HSE06 by 0.31 eV and PBEsol by 0.29 eV), and by 1.1 at most, and had the right sign in 14 of the 14 of 0.2 eV or more. It missed 4 distances between lines of unlike elements by 0.34 eV on average, or 0.16% (HSE06 by 0.26 eV and PBEsol by 0.53 eV), and by 0.5 at most. That met our own marks. It had no case like this one, with such a species on this sort of substrate, so these values' errors may be larger. A transition metal's own line in a compound is less sure: r²SCAN missed 6 measured shifts of Ti, Cr, Fe and Co between gases by 0.45 eV on average, or 18% (HSE06 by 0.30 eV). The scale of W and Mg is set in a metallic crystal, and carries over to other materials less well. On such scales r²SCAN's binding energies of gases were off from measurements by -0.1 to +0.1 eV for Sn, -1.2 to -0.3 eV for Ti, -1.1 to -0.3 eV for Cr, +0.3 to +0.4 eV for Fe and +0.2 to +0.9 eV for Co (at most 0.3%), and no other element was tested. A distance between such a line and another element's has that error too, and shifts between like compounds should be surer. On the molecules by which we chose the PAW files, r²SCAN's shifts differed on average from those of all-electron PySCF, whose whole core relaxes, by 0.07 eV for W (1%; 4 molecules; 0.03 eV in the final-state part alone), 0.03 eV for O (2%; 8 molecules; 0.05 eV in the final-state part alone), 0.05 eV for C (1%; 10 molecules; 0.03 eV in the final-state part alone) and 0.29 eV for Mg (12%; 4 molecules; 0.07 eV in the final-state part alone). In tests on a few insulators and semiconductors, a line moved by 0.03 eV on average and 0.16 at most with the holes twice as far apart, at the same coverage (21 holes, in PBEsol); by 0.03 eV on average and 0.10 at most with a thicker slab (9 holes, in PBEsol); by 0.01 eV on average and 0.08 at most with a finer k-mesh (15 holes, in PBEsol); by 0.03 eV on average and 0.13 at most with a cutoff of 600 eV and exact projectors (9 holes, in r²SCAN). Between our thin slabs of one compound, the distance of the substrate's own lines from each other varies by up to about 0.4 eV (0.7 in SrTiO₃). No shift of a surface species from a free molecule was checked against measurements, and such a one also has the error of the face's vacuum level. The lines are for this coverage, and include the field of the species in the other cells. In three PBEsol tests outside metals, a quarter of the coverage moved a line by 0.14 to 0.37 eV, or 14 to 27% of the species' change to the vacuum level. A line also depends on its structure: bonds 0.02 Å shorter moved one molecule's Hf 4f by 0.22 eV.", "substrate": {"about": "Its own lines are of a hole on one atom near the clean slab's middle, which is only 2 Å under its outermost atoms, moved by their initial-state shifts to the mean of that element's atoms there.", "binding_energy_eV": {"Mg 2p3/2": {"r²SCAN": 53.14, "HSE06": 53.14, "PBEsol": 53.01}, "O 1s": {"r²SCAN": 533.87, "HSE06": 533.69, "PBEsol": 534.04}}, "electronic_permittivity_in_the_slab's_middle_in_r²SCAN": 3.1, "change_of_the_vacuum_level_from_the_clean_face's_in_r²SCAN_eV": 1.06}, "lines": [{"line": "W 4f7/2", "atom": "W1", "which_is": "W in W(CO)6, bonded to 6 C, and to Mg of the surface", "atoms_like_it_with_itself": 1, "bond_lengths_ang": {"C": [2.0, 2.01, 2.01, 2.07, 2.07, 2.28], "surface Mg": [3.4]}, "height_over_the_clean_face's_outermost_heavy_atom_ang": 3.3, "binding_energy_eV": {"r²SCAN": 35.92, "HSE06": 35.66, "PBEsol": 35.88}, "in_r²SCAN": {"bader_charge_without_and_with_the_hole_e": [1.53, 1.25], "species'_gain_of_bader_electrons_with_the_hole": 0.16, "correction_for_the_hole's_images_already_included_eV": 2.36}}, {"line": "O 1s", "atom": "O2", "which_is": "O in W(CO)6, bonded to C, and to Mg of the surface", "atoms_like_it_with_itself": 1, "bond_lengths_ang": {"C": [1.24], "surface Mg": [2.1]}, "height_over_the_clean_face's_outermost_heavy_atom_ang": 2.0, "binding_energy_eV": {"r²SCAN": 535.8, "HSE06": 535.74, "PBEsol": 535.89}, "shifts": [{"from": "the substrate's own line", "eV": {"r²SCAN": 1.93, "HSE06": 2.04, "PBEsol": 1.85}, "initial-state_part_in_r²SCAN_eV": 1.97, "final-state_part_in_r²SCAN_eV": -0.04}], "in_r²SCAN": {"bader_charge_without_and_with_the_hole_e": [-1.27, -0.77], "species'_gain_of_bader_electrons_with_the_hole": 0.21, "correction_for_the_hole's_images_already_included_eV": 2.25}}, {"line": "O 1s", "atom": "O3", "which_is": "O in W(CO)6, bonded to C, and to Mg of the surface", "atoms_like_it_with_itself": 2, "bond_lengths_ang": {"C": [1.16], "surface Mg": [2.35]}, "height_over_the_clean_face's_outermost_heavy_atom_ang": 2.3, "binding_energy_eV": {"r²SCAN": 537.41, "HSE06": 537.34, "PBEsol": 537.42}, "shifts": [{"from": "the substrate's own line", "eV": {"r²SCAN": 3.53, "HSE06": 3.64, "PBEsol": 3.38}, "initial-state_part_in_r²SCAN_eV": 3.77, "final-state_part_in_r²SCAN_eV": -0.24}], "in_r²SCAN": {"bader_charge_without_and_with_the_hole_e": [-1.22, -0.74], "species'_gain_of_bader_electrons_with_the_hole": 0.15, "correction_for_the_hole's_images_already_included_eV": 2.31}}, {"line": "C 1s", "atom": "C4", "which_is": "C in W(CO)6, bonded to O and W, and to O of the surface", "atoms_like_it_with_itself": 1, "bond_lengths_ang": {"O": [1.24], "W": [2.28], "surface O": [1.41]}, "height_over_the_clean_face's_outermost_heavy_atom_ang": 1.7, "doubt": "Its energy was slow to settle, probably as electrons drifted into a level that the hole pulls down. So every functional's value may include some or all of that transfer, and a measured line may be split, or lie higher. ", "binding_energy_eV": {"r²SCAN": 291.49, "HSE06": 291.76, "PBEsol": 291.52}, "in_r²SCAN": {"bader_charge_without_and_with_the_hole_e": [1.07, 0.29], "species'_gain_of_bader_electrons_with_the_hole": 0.62, "correction_for_the_hole's_images_already_included_eV": 2.26}}, {"line": "O 1s", "atom": "O5", "which_is": "O in W(CO)6, bonded to C", "atoms_like_it_with_itself": 1, "bond_lengths_ang": {"C": [1.15]}, "height_over_the_clean_face's_outermost_heavy_atom_ang": 6.1, "binding_energy_eV": {"r²SCAN": 537.21, "HSE06": 537.17, "PBEsol": 537.23}, "shifts": [{"from": "the substrate's own line", "eV": {"r²SCAN": 3.34, "HSE06": 3.48, "PBEsol": 3.19}, "initial-state_part_in_r²SCAN_eV": 3.5, "final-state_part_in_r²SCAN_eV": -0.16}], "in_r²SCAN": {"bader_charge_without_and_with_the_hole_e": [-1.15, -0.69], "species'_gain_of_bader_electrons_with_the_hole": 0.16, "correction_for_the_hole's_images_already_included_eV": 2.44}}, {"line": "O 1s", "atom": "O6", "which_is": "O in W(CO)6, bonded to C", "atoms_like_it_with_itself": 2, "bond_lengths_ang": {"C": [1.14]}, "height_over_the_clean_face's_outermost_heavy_atom_ang": 4.4, "binding_energy_eV": {"r²SCAN": 537.89, "HSE06": 537.9, "PBEsol": 537.87}, "shifts": [{"from": "the substrate's own line", "eV": {"r²SCAN": 4.02, "HSE06": 4.21, "PBEsol": 3.83}, "initial-state_part_in_r²SCAN_eV": 4.09, "final-state_part_in_r²SCAN_eV": -0.07}], "in_r²SCAN": {"bader_charge_without_and_with_the_hole_e": [-1.14, -0.68], "species'_gain_of_bader_electrons_with_the_hole": 0.15, "correction_for_the_hole's_images_already_included_eV": 2.38}}, {"line": "C 1s", "atom": "C7", "which_is": "C in W(CO)6, bonded to O and W", "atoms_like_it_with_itself": 5, "bond_lengths_ang": {"O": [1.16], "W": [2.0]}, "height_over_the_clean_face's_outermost_heavy_atom_ang": 2.7, "binding_energy_eV": {"r²SCAN": 291.04, "HSE06": 291.36, "PBEsol": 291.06}, "in_r²SCAN": {"bader_charge_without_and_with_the_hole_e": [0.74, 0.17], "species'_gain_of_bader_electrons_with_the_hole": 0.16, "range_of_the_like_atoms'_initial-state_shifts_from_this_one_eV": [-0.31, 0.05], "correction_for_the_hole's_images_already_included_eV": 2.35}}, {"line": "Mg 2p3/2", "atom": "Mg8", "which_is": "surface Mg bonded to 5 O, and to O of the species", "atoms_like_it_with_itself": 3, "bond_lengths_ang": {"O": [2.09, 2.09, 2.12, 2.14, 2.16], "species O": [2.35]}, "height_over_the_clean_face's_outermost_heavy_atom_ang": 0.0, "binding_energy_eV": {"r²SCAN": 53.76, "HSE06": 53.8, "PBEsol": 53.63}, "shifts": [{"from": "the substrate's own line", "eV": {"r²SCAN": 0.62, "HSE06": 0.66, "PBEsol": 0.62}, "initial-state_part_in_r²SCAN_eV": 0.45, "final-state_part_in_r²SCAN_eV": 0.17}], "in_r²SCAN": {"bader_charge_without_and_with_the_hole_e": [1.69, 2.29], "range_of_the_like_atoms'_initial-state_shifts_from_this_one_eV": [0.0, 0.06], "correction_for_the_hole's_images_already_included_eV": 2.04}}, {"line": "O 1s", "atom": "O9", "which_is": "surface O bonded to 4 Mg, and to C of the species", "atoms_like_it_with_itself": 1, "bond_lengths_ang": {"Mg": [2.11, 2.26, 2.27, 2.36], "species C": [1.41]}, "height_over_the_clean_face's_outermost_heavy_atom_ang": 0.3, "binding_energy_eV": {"r²SCAN": 536.09, "HSE06": 535.99, "PBEsol": 536.19}, "shifts": [{"from": "the substrate's own line", "eV": {"r²SCAN": 2.22, "HSE06": 2.29, "PBEsol": 2.15}, "initial-state_part_in_r²SCAN_eV": 2.49, "final-state_part_in_r²SCAN_eV": -0.27}], "in_r²SCAN": {"bader_charge_without_and_with_the_hole_e": [-1.42, -0.84], "correction_for_the_hole's_images_already_included_eV": 2.15}}, {"line": "Mg 2p3/2", "atom": "Mg10", "which_is": "surface Mg bonded to 5 O, and to W of the species", "atoms_like_it_with_itself": 1, "bond_lengths_ang": {"O": [2.01, 2.1, 2.11, 2.12, 2.12], "species W": [3.4]}, "height_over_the_clean_face's_outermost_heavy_atom_ang": 0.0, "binding_energy_eV": {"r²SCAN": 53.77, "HSE06": 53.8, "PBEsol": 53.61}, "shifts": [{"from": "the substrate's own line", "eV": {"r²SCAN": 0.63, "HSE06": 0.66, "PBEsol": 0.6}, "initial-state_part_in_r²SCAN_eV": 0.61, "final-state_part_in_r²SCAN_eV": 0.02}], "in_r²SCAN": {"bader_charge_without_and_with_the_hole_e": [1.67, 2.24], "correction_for_the_hole's_images_already_included_eV": 2.07}}], "agreement_of_the_functionals": {"shifts_whose_sign_they_agree_on": 7, "shifts_whose_sign_they_disagree_on": 0, "their_mean_span": "0.19 eV, or 8% of the shifts' mean size"}, "clean_face's_top_atoms'_binding_energies_in_r²SCAN_eV": ["O bonded to 5 Mg, 0.0 Å deep: 533.71", "Mg bonded to 5 O, 0.0 Å deep: 53.87"], "structure": {"about": "In Å, with z along the outward normal. The atoms with lines are numbered, and the rest of the species and the slab's nearest atoms follow.", "cell_ang": [[11.866, 0.0, 0.0], [0.0, 11.866, 0.0], [0.0, 0.0, 21.0]], "atoms": ["W1 0.00 0.00 0.00", "O2 -1.98 -2.00 -1.32", "O3 0.17 3.00 -0.98", "C4 -1.13 -1.15 -1.61", "O5 1.10 1.12 2.74", "O6 -3.00 0.45 1.05", "C7 0.02 1.89 -0.67", "Mg8 0.42 3.40 -3.29", "O9 -0.97 -0.99 -3.00", "Mg10 0.50 0.49 -3.32", "C 0.71 0.72 1.74", "C 1.89 0.00 -0.66", "O 3.01 0.14 -0.97", "C -1.93 0.25 0.69", "C 0.22 -1.92 0.74", "O 0.38 -2.98 1.13", "O 1.92 1.91 -3.35", "O -1.07 4.87 -3.35", "O 1.91 4.86 -3.33", "O 0.40 0.38 -5.42", "Mg -2.63 -2.65 -3.21", "O -1.09 1.88 -3.37", "O 1.90 -1.11 -3.37", "O 0.43 3.37 -5.44", "Mg -2.63 0.51 -3.37", "Mg 0.53 -2.65 -3.37", "Mg 3.41 0.40 -3.29", "Mg -1.06 -1.08 -5.53", "Mg 1.92 1.90 -5.44", "Mg 0.43 6.32 -3.36", "Mg -2.54 3.40 -3.38", "Mg 3.39 3.38 -3.36", "Mg -1.05 1.90 -5.44", "Mg 1.92 -1.07 -5.44", "Mg -1.05 4.86 -5.45", "Mg 1.91 4.85 -5.44", "O -1.03 -4.03 -3.34", "O -4.01 -1.05 -3.34", "O -2.52 0.39 -5.43", "O 0.40 -2.54 -5.43"]}, "run_times": ["the ground state of a slab in VASP, in PBEsol and then r²SCAN and then HSE06, with its answer to a field (109 atoms): 932 s on 16 vCPUs (Intel Xeon).", "a core hole of a slab in VASP, in PBEsol and then r²SCAN and then HSE06, 10 runs (109 atoms): 448 to 1,050 s each on 16 vCPUs (AMD EPYC, Intel Xeon)."]}